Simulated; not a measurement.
{"formula": "TaNb2WTe8", "space_group": "Imm2", "property": "magnetic ground state among collinear orders", "method": {"name": "r²SCAN+rVV10", "program": "dft", "known_error": "On metals with no moment on V to Ni or in an f shell in our tests, it told rightly whether a magnet has a net moment or is an antiferromagnet in 4 of 7, gave moments to 7 of 18 that have no magnetic order, and made weak magnets' moments several times too large. Its competing phases and elements may have used any of our builds. Put on one zero, their energies agreed within 0.13 meV per atom in nine of ten, but about one magnetic run in fifty ended in another state."}, "notes": ["The moments are spins alone, and a site's is that within a sphere whose radius is about 0.4 of its atom's shortest bond.", "The values with spin–orbit coupling rest on a further run, with no atom moved and the spins started along c. All the others leave it out.", "r²SCAN+rVV10 can give a metal moments that are too large, or that the real one lacks, and can choose the wrong order."], "caution": "Some of these results are doubtful; see the notes after them.", "values": {"magnetic_order": "antiferromagnetic", "kind_of_order_is_decided_in_this_method": true, "net_moment_μB_per_formula_unit": 0.0, "site_moments_μB": {"Ta": [0.16, -0.16], "Nb": [0.54, -0.54, 0.17, -0.17], "W": [0.21, -0.21]}, "with_spin_orbit": {"sizes_of_spin_moments_μB": {"Ta": 0.14, "Nb": {"from": 0.16, "to": 0.53}, "W": 0.18}}, "without_it_on_the_same_k_points": {"sizes_of_spin_moments_μB": {"Ta": 0.17, "Nb": {"from": 0.17, "to": 0.54}, "W": 0.21}}, "list_of_orders": [{"order": "the ground state's order (spins opposed in 1/3 of the Nb–Nb pairs at 3.66 Å and half of the Nb–W pairs at 6.97 Å)", "energy_meV_per_magnetic_atom": -8.5}, {"order": "spins opposed in 1/3 of the Nb–Nb pairs at 3.66 Å and all of the Nb–W pairs at 6.97 Å", "energy_meV_per_magnetic_atom": -6.5}, {"order": "another order (0.6 μB on Nb and no moment on W)", "energy_meV_per_magnetic_atom": -2.0}, {"order": "parallel spins (0.6 μB on Nb and no moment on W)", "energy_meV_per_magnetic_atom": 0}]}, "structure": {"cell": {"a": 3.661, "b": 27.987, "c": 6.331}, "sites": [["Ta", "2a", 0, 0, 0], ["Nb", "4d", 0, 0.2499, 0.0169], ["W", "2b", 0, 0.5, 0.0318], ["Te", "4d", 0, 0.0616, 0.3521], ["Te", "4d", 0, 0.1845, 0.6831], ["Te", "4d", 0, 0.3157, 0.6841], ["Te", "4d", 0, 0.4338, 0.3474]], "relaxed_in": "r²SCAN+rVV10", "starting_structure": "a calculated one, made by putting other elements into a structure from the Materials Project or the Crystallography Open Database and relaxing it with the learned potential PET-OMat"}, "ground_state": {"method": "r²SCAN+rVV10", "program": "dft", "energy_above_hull_meV_per_atom": 30}, "notes_on_the_results": {"notes": ["By their coarse meshes of k-points, the list's energies can be several meV off.", "Spins are parallel out to 3.66 Å, and opposed in all of the Nb–Nb pairs at 6.33 Å and in 2/3 at 7.32 Å. That leaves out the Nb atoms with smaller moments. The spins form alternating (011) layers, 6.2 Å apart.", "This is the lowest state found from 11 collinear starts. The list's distances and energies, per magnetic atom, are from rougher runs with fewer k-points, on the structure relaxed from parallel spins. With the two compared states relaxed and with the full k-points, this state lies 9.9 meV per magnetic atom below parallel spins. The list leaves out the state without moments, which lies at +53. The atoms that count as magnetic here are half of the Nb."]}}